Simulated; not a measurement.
{"formula": "Ca2Pd2Si", "space_group": "C2/c", "property": "orbital make-up of the electronic states", "method": {"name": "r²SCAN, with Löwdin's projections of the states", "program": "our DFT code", "known_error": "In our tests on 61 crystals, our DFT code and VASP agreed within 0.05 eV on a centre and 1 point on a share nine times in ten, but another choice of orbitals often changes a share by 10 to 60% of itself, and typically moves a centre by 0.1 eV, or by 0.3 for an early metal's d and 0.7 for a metal's p."}, "notes": ["Our DFT code projects the states on free atoms' orbitals, made orthogonal by Löwdin's method, and our own script averages over energy, so counts and shares are approximate.", "A shell's centre is the mean energy of the middle 80% of its filled states, over all its element's atoms, and its marks are the means around their 10% and 90% points. Its count includes its share of the bonds, so a formally empty shell has one too.", "Energies are from the Fermi level, and states are counted down to −12 eV, or −17 for Si 3p. A shell may have gaps between its marks, so its centre is a mean and needn't be a level. Weight in a distant band can pull a mark far out, and the centre too.", "Densities of states are of both spins, and are converged to about 5%, except beside narrow peaks and in dips. Those at the Fermi level are averaged over about 0.1 eV, so beside a steep edge they take in its tail.", "The rest of the states lies in shells that aren't named, such as most elements' outer s, or in no orbital, as between the atoms. Most metals' empty p shells aren't projected on, so their neighbours' counts and shares take in part of that weight.", "The empty d shell of Ca is projected on for the shares, and not for the counts.", "The d shell of Ca is wide enough to take in part of the neighbours' states, so its weight at the Fermi level can be too high."], "caution": "The crystal's structure or ground state is in some doubt; see the notes after the results.", "structure": {"cell": {"a": 9.682, "b": 5.664, "c": 7.751, "beta": 101.62}, "sites": [["Ca", "8f", 0.1525, 0.1261, 0.1529], ["Pd", "8f", 0.1225, 0.3702, 0.5021], ["Si", "4e", 0, 0.6117, 0.25]], "relaxed_in": "r²SCAN", "starting_structure": "a calculated one from the Alexandria database"}, "values": {"filled_shells": {"Pd 4d": {"electrons_per_atom": 9.5, "centre_eV": -3.57, "lower_mark_eV": -4.9, "upper_mark_eV": -2.4}, "Si 3p": {"electrons_per_atom": 3.4, "centre_eV": -3.03, "lower_mark_eV": -5.2, "upper_mark_eV": -0.6}}, "states_at_the_fermi_level_per_eV_per_atom": 0.5, "mean_states_per_eV_per_atom_in_ranges_from_the_fermi_level": {"−1.5 to 0 eV": 0.39, "−0.3 to 0 eV": 0.46, "0 to 0.3 eV": 0.5, "0 to 1.5 eV": 0.53}, "shares_at_the_fermi_level_percent": {"Si 3p": 31, "Ca 3d": 28, "Pd 4d": 17, "the rest": 23}, "states_at_the_fermi_level_per_eV_per_atom_of_its_element": {"Ca 3d": 0.35, "Pd 4d": 0.21, "Si 3p": 0.78}}, "ground_state": {"method": "r²SCAN", "program": "our DFT code", "energy_above_hull_meV_per_atom": 29, "magnetic_order": "none"}, "notes_on_the_results": {"notes": ["Within 1.5 eV of the Fermi level the density of states, per eV and atom and averaged over about 0.1 eV, is highest (0.80) at the upper end of that range. Within 1.5 eV of the Fermi level it is lowest (0.16) at −0.60 eV.", "The remaining notes are on the crystal's structure and ground state.", "The crystal lies 29 meV per atom above another structure of this formula, one built by analogy with a form of Ca₂Pd₂Ge, in space group Fdd2."]}, "run_times": {"this_property": ["Our DFT code, r²SCAN single point with density of states, 2 runs (10 atoms, 245 k-points, 1,764-point k-mesh for the density of states): 27 to 37 s each on 16 vCPUs (AMD EPYC).", "Of these, the runs added for the analysis of the shells (methods run: r²SCAN) used 9.9 vCPU-minutes.", "Of these, the runs added for the analysis of the Fermi level (methods run: r²SCAN) used 7.2 vCPU-minutes.", "A calculation may also rest on runs that weren't added for it."]}}